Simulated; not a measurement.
{"formula": "Ni9Ge2Si", "space_group": "P4/mmm", "property": "plasma frequency and Fermi velocity", "method": {"name": "r²SCAN", "program": "The DFT code and BoltzTraP2 26.3.1", "known_error": "In our tests on 28 metals, its plasma frequencies missed the measured ones by 13% in the median and were mostly too high, most of all in the magnets Fe and FeSn, at 1.7 and 2.6 times the measured."}, "notes": ["BoltzTraP2 interpolated the bands from 164 irreducible k-points. The sums over the Fermi surface are at 300 K, without spin–orbit coupling. The plasma frequency is Drude's, unscreened. All electrons are taken to have one mean free path λ, which isn't calculated. Correlations that make electrons heavier are left out.", "These are the figures of the magnetic order that is given, and can change much with that order."], "caution": "The crystal's structure or ground state is in some doubt; see the notes after the results.", "structure": {"cell": {"a": 3.51, "c": 10.531}, "sites": [["Ni", "1a", 0, 0, 0], ["Ni", "2e", 0, 0.5, 0.5], ["Ni", "2g", 0, 0, 0.331], ["Ni", "4i", 0, 0.5, 0.161], ["Ge", "2h", 0.5, 0.5, 0.3312], ["Si", "1c", 0.5, 0.5, 0]], "relaxed_in": "r²SCAN", "starting_structure": "a calculated one from the Alexandria database"}, "values": {"plasma_frequency_eV": 1.88, "rms_fermi_velocity_1e5_m_per_s": 1.73, "resistivity_times_mean_free_path_1e-16_ohm_m2": 27.9, "lowest_plasma_frequency_eV": 1.7, "highest_plasma_frequency_eV": 1.96, "resistivity_times_mean_free_path_along_best_axis_1e-16_ohm_m2": 26.1, "resistivity_times_mean_free_path_along_worst_axis_1e-16_ohm_m2": 32.4, "spin_polarisation_of_current_percent": -6}, "ground_state": {"method": "r²SCAN", "program": "dft", "energy_above_hull_meV_per_atom": 0, "magnetic_order": "ferromagnetic", "kind_of_order_is_decided_in_this_method": false}, "notes_on_the_results": {"notes": ["The plasma frequency is 1.96 eV in the ab plane and 1.70 along c, with a root mean square of 1.88.", "The resistivity times λ is 26.1 × 10⁻¹⁶ Ω m² in the ab plane and 32.4 along c, with a harmonic mean of 27.9.", "The mean plasma frequency is 1.28 eV for the majority spin and 1.37 eV for the minority spin, which add in squares. In these sums the two spins have 0.14 and 0.34 states per eV and atom, with root-mean-square velocities of 2.20 and 1.50 × 10⁵ m/s. With one relaxation time, the current's spin polarisation is 6%, in favour of the minority spin.", "The remaining notes are on the crystal's structure and ground state.", "The magnetic order is undecided, since no order with opposed spins was tried. DFT often gives a metal weak moments that the real one lacks, so this one's may not be real."]}, "run_times": {"this_property": ["r²SCAN single point with band energies, 3 runs (12 atoms, 726 k-points, spin-polarised): from 27 s (bands at 164 k-points) to 48 s (bands at 320 k-points) on 16 vCPUs (AMD EPYC), summing to 1.7 min.", "BoltzTraP2, band interpolation and Boltzmann transport, 2 runs (12 atoms): 5 s (19 bands, 72 irreducible k-points) and 5 s (22 bands, 164 irreducible k-points) on 4 vCPUs (AMD EPYC).", "Together these used 28 vCPU-minutes."]}}